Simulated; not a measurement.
{"formula": "ScPtSi", "space_group": "P-6m2", "property": "electric field gradients and quadrupole couplings", "method": {"name": "r²SCAN", "program": "dft", "known_error": "These runs use's own PAW data, which differ from the ground state's."}, "notes": ["The gradients are for atoms at rest. Vzz is the tensor's principal value of largest size. A coupling is the size of eQVzz/h, for the isotope's tabulated quadrupole moment Q (Stone, IAEA, INDC(NDS)-0833, 2021). A site's number counts its element's sites in the structure's order.", "Spin–orbit coupling is left out, which can move the gradients at and beside Pt. In our tests it moved some heavy elements' by next to nothing, and Bi's in Bi₂Se₃ by over half.", "We haven't compared a gradient at Pt with measurement, so the known error doesn't cover it."], "caution": "Some of these results are doubtful; see the notes after them.", "values": {"sites": {"Sc1": {"Vzz_1e21_V_per_m2": -0.59, "asymmetry": 0.0, "isotope": "45Sc", "quadrupole_coupling_size_MHz": 3.11, "highest_NQR_line_MHz": 0.667}, "Sc2": {"Vzz_1e21_V_per_m2": 0.47, "asymmetry": 0.0, "isotope": "45Sc", "quadrupole_coupling_size_MHz": 2.5, "highest_NQR_line_MHz": 0.536}, "Pt": {"Vzz_1e21_V_per_m2": 37.6, "asymmetry": 0.0, "Vzz_axis": "along c"}, "Si": {"Vzz_1e21_V_per_m2": 4.91, "asymmetry": 0.0}}}, "structure": {"cell": {"a": 4.205, "c": 6.522}, "sites": [["Sc", "1a", 0, 0, 0], ["Sc", "1b", 0, 0, 0.5], ["Pt", "2h", "1/3", "2/3", 0.2397], ["Si", "2i", "2/3", "1/3", 0.2864]], "relaxed_in": "r²SCAN", "starting_structure": "a calculated one from the Alexandria database"}, "ground_state": {"method": "r²SCAN", "program": "dft", "energy_above_hull_meV_per_atom": 76, "magnetic_order": "none"}, "notes_on_the_results": {"notes": ["By Löwdin's projections in the DFT code, Pt's d orbitals hold 9.01 electrons, and dxy + dx²−y² − (dxz + dyz)/2 − dz² is −0.12, with z along the axis of Vzz. These counts move charge from anions to cations, so they compare only between sites with like neighbours, and to about 0.03 electron. A positive imbalance makes Vzz more positive, but uneven p orbitals, which aren't counted, often outweigh it.", "The gradient at Pt is what is left of large parts that cancel.", "At Sc1, Sc2 and Si, a coarser mesh of k-points may change the gradient by up to a quarter, or by 0.04 × 10²¹ V/m² where it is small.", "The remaining notes are on the crystal's structure and ground state.", "The crystal lies 76 meV per atom above another structure of this formula, one from the Materials Project in space group Pnma."]}, "run_times": {"this_property": ["r²SCAN single point with electric field gradients (6 atoms, 4,719 k-points): 67 s on 4 vCPUs (Intel Xeon).", "r²SCAN single point with electric field gradients on a coarser k-mesh as a check (6 atoms, 2,250 k-points): 34 s on 4 vCPUs (Intel Xeon).", "r²SCAN single point (6 atoms, 1,152 k-points): 24 s on 4 vCPUs (Intel Xeon).", "Together these used 8.3 vCPU-minutes."]}}